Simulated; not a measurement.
{"series": "Ions by the loss of CO from Ni(CO)ₙ(PMe3), in the gas", "what_changes": "the number of CO ligands, n", "about": "These values are gathered from the members' own records, and the series may have further members that aren't given here. A pair of members is compared in the methods that have both. The methods disagree on it if two put it in opposite orders, each by more than any stated margin, and it's otherwise too close to tell if one is within that margin. Signs are counted likewise. A percentage is null where the mean size is within the margin. Agreement between methods doesn't show that they're right.", "quantities": [{"quantity": "the threshold at 0 K of dissociative ionisation, in eV", "methods_and_checks": ["A threshold is the least energy that an electron has to bring for the parts at rest, with no barrier or resonance calculated, and a negative one means that the step gives out energy. Single points in PySCF, in a triple-zeta basis with diffuse functions (quadruple zeta for CCSD(T)), on ωB97X-D3(BJ) structures, with a shared spin–orbit shift and, unless the value is vertical, zero-point energy. A member may never have been made. Each ion has the lowest form that any start reached. Other isomers weren't searched for, and may lie lower. The check that follows covers only the members that are marked as within it. On 16 measured thresholds of dissociative ionisation (of halomethanes, three hydrides and three carbonyls), ωB97M-V is off by a mean of 0.25 eV (2.1%), which passes the limit of 3% that was set beforehand, as do its trends."], "members": [{"member": "e⁻ + Ni(CO)(PMe3) → Ni(PMe3)⁺ + CO + 2 e⁻", "note": "ωB97M-V is 0.95 eV from CCSD(T) for this value, so the main value is unsure. CCSD(T) is unsure, since its triples move it by 1.30 eV for this value. Its own record has more doubts.", "ωB97M-V": 7.25, "PBE0-D3(BJ)": 7.55, "r²SCAN-D4": 8.45, "B2GP-PLYP-D3(BJ)": 9.16, "CCSD(T)": 8.19}, {"member": "e⁻ + Ni(CO)2(PMe3) → Ni(CO)(PMe3)⁺ + CO + 2 e⁻", "note": "ωB97M-V lies 0.36 eV outside the other functionals' range for this value, so the main value is unsure. In smaller compounds of transition metals where it did so, CCSD(T) usually lay towards the others. The double hybrid lies 0.85 eV outside the other functionals' range for this value. Either side may be wrong, as where one determinant describes a species badly.", "ωB97M-V": 7.24, "PBE0-D3(BJ)": 7.6, "r²SCAN-D4": 8.57, "B2GP-PLYP-D3(BJ)": 9.41}, {"member": "e⁻ + Ni(CO)3(PMe3) → Ni(CO)2(PMe3)⁺ + CO + 2 e⁻", "note": "ωB97M-V lies 0.35 eV outside the other functionals' range for this value, so the main value is unsure. In smaller compounds of transition metals where it did so, CCSD(T) usually lay towards the others. The double hybrid lies 1.36 eV outside the other functionals' range for this value. Either side may be wrong, as where one determinant describes a species badly.", "ωB97M-V": 7.52, "PBE0-D3(BJ)": 7.87, "r²SCAN-D4": 8.8, "B2GP-PLYP-D3(BJ)": 10.16}], "agreement": {"margin": 0.05, "all methods": {"on_each_member's_sign": {"agree": 3, "disagree": 0}, "on_each_pair's_order": {"agree": 2, "disagree": 0, "too_close_to_tell": 1}}, "PBE0-D3(BJ) against ωB97M-V": {"on_each_member's_sign": {"agree": 3, "disagree": 0}, "on_each_pair's_order": {"agree": 2, "disagree": 0, "too_close_to_tell": 1}, "mean_difference": 0.337, "mean_absolute_difference_as_percent_of_the_mean_size": 4.6, "mean_absolute_difference_in_changes_between_members_as_percent_of_their_mean_size": 21.4}, "r²SCAN-D4 against ωB97M-V": {"on_each_member's_sign": {"agree": 3, "disagree": 0}, "on_each_pair's_order": {"agree": 2, "disagree": 0, "too_close_to_tell": 1}, "mean_difference": 1.27, "mean_absolute_difference_as_percent_of_the_mean_size": 17.3, "mean_absolute_difference_in_changes_between_members_as_percent_of_their_mean_size": 46.4}, "B2GP-PLYP-D3(BJ) against ωB97M-V": {"on_each_member's_sign": {"agree": 3, "disagree": 0}, "on_each_pair's_order": {"agree": 2, "disagree": 0, "too_close_to_tell": 1}, "mean_difference": 2.24, "mean_absolute_difference_as_percent_of_the_mean_size": 30.5, "mean_absolute_difference_in_changes_between_members_as_percent_of_their_mean_size": 260.7}}}, {"quantity": "the threshold at 0 K of dissociative attachment, with the electron on what remains, in eV", "methods_and_checks": ["A threshold is the least energy that an electron has to bring for the parts at rest, with no barrier or resonance calculated, and a negative one means that the step gives out energy. Single points in PySCF, in a triple-zeta basis with diffuse functions (quadruple zeta for CCSD(T)), on ωB97X-D3(BJ) structures, with a shared spin–orbit shift and, unless the value is vertical, zero-point energy. A member may never have been made. Each ion has the lowest form that any start reached. Other isomers weren't searched for, and may lie lower. Thresholds of attachment aren't checked against measurements."], "members": [{"member": "e⁻ + Ni(CO)(PMe3) → Ni(PMe3)⁻ (as loosely held pieces) + CO", "note": "Ni(PMe3)⁻ has 1 stretched or broken Ni–P bond (4.70 Å). Without the long bond, its pieces are Ni (Hirshfeld charge -0.81) and C3H9P (Hirshfeld charge -0.19). So this value isn't comparable with an intact ion's. ωB97M-V is 0.78 eV from CCSD(T) for this value, so the main value is unsure. CCSD(T) is unsure, since its triples move it by 1.03 eV for this value. Its own record has more doubts.", "ωB97M-V": 1.78, "PBE0-D3(BJ)": 2.04, "r²SCAN-D4": 2.87, "B2GP-PLYP-D3(BJ)": 3.72, "CCSD(T)": 2.56}, {"member": "e⁻ + Ni(CO)3(PMe3) → Ni(CO)2(PMe3)⁻ + CO", "note": "The double hybrid lies 1.78 eV outside the other functionals' range for this value. Either side may be wrong, as where one determinant describes a species badly. In the reference determinant of B2GP-PLYP-D3(BJ), Ni(CO)2(PMe3)⁻ is a mixture of spins (⟨S²⟩ is 1.21, against 0.75 for a pure doublet), which makes B2GP-PLYP-D3(BJ) less sure.", "ωB97M-V": 0.85, "PBE0-D3(BJ)": 0.84, "r²SCAN-D4": 0.9, "B2GP-PLYP-D3(BJ)": 2.69}], "agreement": {"margin": 0.05, "all methods": {"on_each_member's_sign": {"agree": 2, "disagree": 0}, "on_each_pair's_order": {"agree": 1, "disagree": 0}}, "PBE0-D3(BJ) against ωB97M-V": {"on_each_member's_sign": {"agree": 2, "disagree": 0}, "on_each_pair's_order": {"agree": 1, "disagree": 0}, "mean_difference": 0.125, "mean_absolute_difference_as_percent_of_the_mean_size": 10.3, "mean_absolute_difference_in_changes_between_members_as_percent_of_their_mean_size": 29.0}, "r²SCAN-D4 against ωB97M-V": {"on_each_member's_sign": {"agree": 2, "disagree": 0}, "on_each_pair's_order": {"agree": 1, "disagree": 0}, "mean_difference": 0.57, "mean_absolute_difference_as_percent_of_the_mean_size": 43.3, "mean_absolute_difference_in_changes_between_members_as_percent_of_their_mean_size": 111.8}, "B2GP-PLYP-D3(BJ) against ωB97M-V": {"on_each_member's_sign": {"agree": 2, "disagree": 0}, "on_each_pair's_order": {"agree": 1, "disagree": 0}, "mean_difference": 1.89, "mean_absolute_difference_as_percent_of_the_mean_size": 143.7, "mean_absolute_difference_in_changes_between_members_as_percent_of_their_mean_size": 10.8}}}]}